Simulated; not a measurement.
{"property": "adsorption energy", "adsorbate": "MeNH2", "adsorbate_name": "methylamine", "adsorbate_formula": "CH5N", "surface": "Ru(0001), with a quarter layer of O in hcp hollows (2×2)", "series": ["Adsorption of ammonia and the methylamines on Ru(0001), with a quarter layer of O in hcp hollows (2×2), changing the number of methyl groups", "Adsorption of ammonia and the primary amines, RNH2, on Ru(0001), with a quarter layer of O in hcp hollows (2×2), changing the group R", "Adsorption of MeNH2 on the metals, nitrides and oxides that meet in selective deposition, changing the surface", "Adsorption of MeNH2 on Ru(0001), changing how the surface is ended"], "definition": "The energy of the slab with one adsorbate, less those of the relaxed clean slab and the free adsorbate, so that a negative one means binding. It has no zero-point, thermal or spin–orbit term.", "method": "Plane-wave PAW DFT in our DFT code, with a dipole correction and Gaussian smearing of 0.2 eV, extrapolated to none. r²SCAN+rVV10 relaxed the slabs at a cutoff of 570 eV with a shifted 2×2 mesh, and their energies are single points with a shifted 3×3 mesh. rev-vdW-DF2, vdW-DF2 and RPBE each relaxed the lowest structure and its references again, with no search of its own (so a looser form may be lower in it) and with the slab scaled to its own lattice, at 510 eV (570 for vdW-DF2). VASP 6.6.1 repeated the main single points at 600 eV, from two starts of the spins and with a free moment. Its slabs had real-space projectors, and each of their starts began with a rough run in RPBE. The free adsorbate is in a box, at Γ with 0.01 eV of smearing. Our DFT code's cutoffs are the middle of a smooth edge, and its single points have its search for lower electronic states. The slab's runs have no spin.", "slab": "The slab was cut from the bulk crystal, with 4 atomic layers. The lowest 2 are held at the bulk's places. Its cell has 64 Ru and 4 O, and one adsorbate on one side, which is 0.99 per nm².", "search": "The learned potential PET-MAD with D3 and another learned potential proposed poses from 240 starts and 48 further moves. DFT took a few steps in 10 trials, and went on to relax 4. The search was for the whole molecule, and didn't look for its reactions, whose products may lie much lower. Starts were put in contact, so a barrier may lie between the gas and a structure here.", "known_errors": "This sort of face wasn't checked against measurements. On others r²SCAN+rVV10 mostly bound small adsorbates too strongly, with mean errors of 23% for atoms, radicals and CO on bare metals, 31% for other molecules there and 41% on bare conducting compounds. Against the RPA on its own structures, on Cu, Ru, Mo and TiN, r²SCAN+rVV10 bound molecules more strongly by 0.42 eV on average (44%, in 38 cases), and atoms and radicals by 0.45 eV (12%, in 17). rev-vdW-DF2 did so by 21% and 13%. In 70 random cases, two searches that were at least as thorough as this one differed by over 0.05 eV in five (by up to 1.2 eV, or about 50%), and in a sixth only one of them found a minimum with the molecule whole. So a lower structure is missed in a few per cent or more. In 25 cases, 1.3 to 2 times the area moved the energy by 0.02 eV on average (1%), and 0.19 at most. On ten metallic faces two more held layers moved CO's and O's energies by 0.06 eV on average (2%), and by 0.13 at most.", "adsorption_energy_eV": {"r²SCAN+rVV10": -1.78, "rev-vdW-DF2": -1.62, "vdW-DF2": -1.3, "RPBE": -0.84, "r²SCAN+rVV10 in VASP": -1.78}, "agreement": "The 4 functionals agree on the sign. They span 0.94 eV, or 53% of r²SCAN+rVV10's value.", "log10_of_the_desorption_rate_per_s": {"about": "Only an estimate, which takes the binding energy for the barrier. Its prefactor of 1e15 per second is assumed, and could be off by two or three powers of ten. Each 0.1 eV of error in the energy is about another, and r²SCAN+rVV10 mostly binds too strongly, so the true rate is probably higher, and may lie outside the range. A reaction may come first.", "150 °C": {"r²SCAN+rVV10": -6, "range_over_the_functionals": [-6, 5]}, "300 °C": {"r²SCAN+rVV10": -1, "range_over_the_functionals": [-1, 8]}}, "in_r²SCAN+rVV10": {"geometry": {"about": "A bond here is a distance within 0.4 Å of the sum of two covalent radii, or 0.3 Å with H.", "binding": "Its N is bonded to 1 Ru of the surface.", "bonds_to_the_surface": {"adsorbate N (which had bonds to 1 C and 2 H) to surface Ru": {"ang": [2.21], "bond_index_ICOBI": [0.35]}}, "height_of_its_lowest_N_over_the_outermost_O_ang": 1.02, "its_most_changed_bonds_free_and_adsorbed_ang": {"C–N": [[1.462, 1.477]], "C–H": [[1.098, 1.088], [1.09, 1.088], [1.09, 1.092]], "N–H": [[1.012, 1.019], [1.012, 1.019]]}, "angles_free_and_adsorbed_deg": {"at its bonded N": [[106.2, 110.2, 110.2], [106.5, 109.1, 109.1]]}, "largest_move_in_the_slab_but_for_H_ang": {"Ru": 0.06}, "shortest_distance_to_its_periodic_images_ang": 7.95}, "parts_of_the_energy_eV": {"straining_the_slab": 0.06, "straining_the_adsorbate": 0.03, "joining_the_two_in_those_shapes": -1.87}, "rVV10's_term_within_the_whole_eV": -0.31, "bader_charges_e": {"net_on_the_adsorbate's_atoms": 0.17, "at_its_closest_bonds_before_and_after": {"adsorbate N (which had bonds to 1 C and 2 H)": [-1.03, -1.07], "surface Ru": [-0.01, 0.15]}}, "dipole_of_the_free_adsorbate_debye": 1.31, "work_function_clean_and_covered_eV": [5.29, 4.37], "d_band_centre_of_the_clean_site_from_the_fermi_level_eV": {"Ru": -1.64}, "structure": {"about": "In Å, from the slab's nearest atom, with z along the outward normal.", "cell_ang": [[10.788, 0.0, 0.0], [-5.394, 9.343, 0.0], [0.0, 0.0, 24.0]], "adsorbate": ["C 0.77 -0.45 3.13", "N -0.22 0.12 2.19", "H 0.86 -1.52 2.96", "H 1.74 0.01 2.96", "H 0.46 -0.27 4.17", "H -1.13 -0.29 2.37", "H -0.31 1.12 2.37"], "nearest_atoms_of_the_slab": ["Ru 0.00 0.00 0.00", "O -2.67 -1.55 1.18", "O 0.01 3.08 1.18", "O 2.73 -1.57 1.15", "Ru -2.71 0.08 0.01", "Ru -1.43 2.30 0.01", "Ru 1.29 -2.39 0.02", "Ru 2.72 0.08 0.02", "Ru -1.26 -2.40 0.03", "Ru 1.45 2.29 0.03"]}}, "as_the_other_functionals_relaxed_it": {"rev-vdW-DF2": {"lattice_longer_by_percent": 0.5, "bond_from_its_N_to_Ru_ang": 2.21}, "vdW-DF2": {"lattice_longer_by_percent": 3.6, "bond_from_its_N_to_Ru_ang": 2.31}, "RPBE": {"lattice_longer_by_percent": 1.4, "bond_from_its_N_to_Ru_ang": 2.29}}, "orbital_levels_from_the_vacuum_eV": {"about": "An empty level within 1.2 eV of the vacuum is left out.", "r²SCAN+rVV10": {"free_adsorbate": {"highest_filled": -5.67}}}, "runs_below": "They are those on the slab with its adsorbate, and any that ran out of memory. The references' had like inputs, and are left out with their warnings. The first steps were stopped after six on purpose, which our DFT code can call a failure.", "run_times": ["relaxations with a learned potential, and not DFT (75 atoms): 25 s on one shared H100.", "search for poses with the learned potential PET-MAD-S 1.6.0 and D3 (75 atoms): 1,113 s on 16 vCPUs (AMD EPYC).", "r²SCAN+rVV10 first steps from several poses in our DFT code, 3 runs (75 atoms): 713 to 1,418 s each on 8 vCPUs (Intel Xeon).", "r²SCAN+rVV10 relaxation in our DFT code, 3 runs (75 atoms): 427 to 770 s each on 8 vCPUs (Intel Xeon).", "r²SCAN+rVV10 single point in our DFT code (75 atoms): 1,218 s on 8 vCPUs (Intel Xeon).", "rev-vdW-DF2 relaxation in our DFT code (75 atoms): 198 s on 8 vCPUs (Intel Xeon).", "rev-vdW-DF2 single point in our DFT code (75 atoms): 173 s on 8 vCPUs (Intel Xeon).", "vdW-DF2 relaxation in our DFT code (75 atoms): 275 s on 8 vCPUs (Intel Xeon).", "vdW-DF2 single point in our DFT code (75 atoms): 181 s on 8 vCPUs (AMD EPYC).", "RPBE relaxation in our DFT code (75 atoms): 289 s on 8 vCPUs (Intel Xeon).", "RPBE single point in our DFT code (75 atoms): 96 s on 8 vCPUs (AMD EPYC)."]}